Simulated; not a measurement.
{"formula": "Gd2Mo4O15", "space_group": "P-1", "property": "electronic permittivity and Born charges", "method": {"name": "HSE06 perturbation theory, with the ions held, on the structure from r²SCAN, in its magnetic order", "program": "dft", "known_error": "In our tests of HSE06 on 15 magnetic insulators, beside four in which it gave no value or didn't finish, the electronic permittivity was typically 6% from the measured one, and no crystal's mean error was much over 10%, except in two compounds of Eu, whose values were 20 and 51% too high."}, "notes": ["The indices and the reflectance, at normal incidence, hold well below the gap and above the vibrations, and the polarisability is by Clausius and Mossotti's relation. A single permittivity is a mean over directions, and the single index and the reflectance follow from the mean electronic permittivity. The principal indices are listed lowest first, and the birefringence is their spread.", "Tensors have x along a and y in the plane of a and b, and a Born tensor is that of the atom at its site's listed position, with a row for each direction of the field. An element's sites are numbered in the structure's order.", "The structure's stability wasn't tested in HSE06.", "The remaining notes are on the crystal's structure and ground state.", "The gap in r²SCAN is typically 20 to 30% too narrow, by our tests.", "r²SCAN can choose the wrong magnetic order, or give one to a crystal that really has none."], "caution": "The crystal's structure or ground state is in some doubt; see the notes after the results.", "values": {"electronic_permittivity": 3.63, "refractive_index": 1.91, "principal_refractive_indices": [1.862, 1.911, 1.943], "birefringence": 0.081, "reflectance_below_the_gap": 0.097, "electronic_polarisability_Å3_per_formula_unit": 35.6, "electronic_permittivity_tensor": [[3.56, -0.09, -0.08], [-0.09, 3.59, -0.01], [-0.08, -0.01, 3.74]], "born_charges_e": [{"site": "Gd1", "mean": 5.09, "tensor": [[4.64, 0.5, -0.67], [-0.28, 5.41, -0.05], [-0.51, 0.04, 5.24]]}, {"site": "Gd2", "mean": 5.02, "tensor": [[4.95, 0.2, -0.43], [-0.6, 5.43, -0.19], [-0.37, -0.55, 4.68]]}, {"site": "Gd3", "mean": 5.07, "tensor": [[5.05, -0.02, 0.19], [-0.2, 5.12, 0.57], [0.52, -0.31, 5.04]]}, {"site": "Mo1", "mean": 4.35, "tensor": [[4.0, -0.93, 0], [-0.46, 4.89, -0.19], [-0.23, 0.24, 4.17]]}, {"site": "Mo2", "mean": 4.31, "tensor": [[3.85, -0.22, -0.04], [0.04, 4.54, -0.02], [-0.41, 0.09, 4.54]]}, {"site": "Mo3", "mean": 6.88, "tensor": [[6.48, -0.96, 0.13], [-0.75, 5.72, 0.37], [-0.31, -0.93, 8.43]]}, {"site": "Mo4", "mean": 4.44, "tensor": [[4.47, -0.19, -0.03], [-0.07, 4.28, -0.03], [-0.17, 0.48, 4.56]]}, {"site": "Mo5", "mean": 4.65, "tensor": [[4.41, 0.13, 0.37], [0.25, 4.11, -0.21], [0.43, 0.74, 5.43]]}, {"site": "Mo6", "mean": 5.08, "tensor": [[5.74, -0.19, -0.97], [0.25, 4.66, -0.45], [-0.6, -0.09, 4.83]]}, {"site": "O1", "mean": -2.86, "tensor": [[-0.83, 0.12, -0.35], [0.06, -1.02, 1.13], [0.08, 1.71, -6.72]]}, {"site": "O2", "mean": -2.02, "tensor": [[-2.07, 0.09, 1.21], [0.17, -0.93, -0.14], [1.24, -0.11, -3.08]]}, {"site": "O3", "mean": -2.21, "tensor": [[-1.35, -0.06, -0.22], [-0.1, -4.0, 0.47], [-0.2, 0.61, -1.28]]}, {"site": "O4", "mean": -1.78, "tensor": [[-3.12, -0.69, -0.42], [-0.85, -1.3, -0.18], [-0.36, -0.12, -0.91]]}, {"site": "O5", "mean": -1.89, "tensor": [[-3.28, -0.95, 0.18], [-1.0, -1.3, 0], [0.66, 0.34, -1.09]]}, {"site": "O6", "mean": -1.73, "tensor": [[-2.18, 0.44, -1.17], [0.63, -1.07, 0.44], [-1.24, 0.37, -1.94]]}, {"site": "O7", "mean": -1.86, "tensor": [[-1.59, 1.13, 0.03], [1.64, -2.95, -0.13], [0.01, 0.08, -1.03]]}, {"site": "O8", "mean": -1.65, "tensor": [[-1.19, 0.08, -0.78], [0.14, -0.89, -0.02], [-0.96, 0.05, -2.87]]}, {"site": "O9", "mean": -2.23, "tensor": [[-1.81, 2.14, -0.13], [1.81, -3.98, -0.02], [0.02, -0.25, -0.91]]}, {"site": "O10", "mean": -1.95, "tensor": [[-0.74, 0.26, 0.47], [0.08, -1.74, -1.57], [0.22, -1.49, -3.36]]}, {"site": "O11", "mean": -1.78, "tensor": [[-1.18, -0.53, -0.01], [-0.94, -3.34, 0.15], [-0.03, 0.13, -0.84]]}, {"site": "O12", "mean": -1.87, "tensor": [[-2.71, -0.19, 1.21], [-0.27, -0.91, 0.3], [1.56, 0.25, -1.98]]}, {"site": "O13", "mean": -2.36, "tensor": [[-0.93, -0.39, -1.04], [-0.36, -1.32, -1.22], [-1.14, -1.53, -4.83]]}, {"site": "O14", "mean": -1.88, "tensor": [[-0.96, -0.6, 0.76], [-0.34, -1.79, 1.46], [0.55, 1.33, -2.9]]}, {"site": "O15", "mean": -2.11, "tensor": [[-4.73, -0.08, 0.65], [0.25, -0.74, 0.01], [0.59, 0.1, -0.86]]}, {"site": "O16", "mean": -1.79, "tensor": [[-1.92, 1.31, -0.06], [1.31, -2.5, -0.25], [-0.01, -0.25, -0.94]]}, {"site": "O17", "mean": -1.83, "tensor": [[-1.19, -0.71, -0.68], [-0.56, -2.08, -1.49], [-0.59, -1.49, -2.22]]}, {"site": "O18", "mean": -1.72, "tensor": [[-2.36, 1.39, 0.36], [1.41, -1.93, -0.29], [0.67, -0.61, -0.88]]}, {"site": "O19", "mean": -2.26, "tensor": [[-1.78, -0.07, 0.18], [0.06, -1.96, -1.41], [0.03, -1.55, -3.03]]}, {"site": "O20", "mean": -2.16, "tensor": [[-1.89, 0.45, 0.85], [0.27, -1.43, 0.97], [0.53, 0.92, -3.17]]}, {"site": "O21", "mean": -1.82, "tensor": [[-3.01, -1.29, 0.63], [-1.4, -1.52, 0.35], [0.45, 0.16, -0.93]]}, {"site": "O22", "mean": -2.36, "tensor": [[-1.82, -0.06, -0.04], [0, -4.0, 0.71], [-0.06, 0.9, -1.26]]}, {"site": "O23", "mean": -2.19, "tensor": [[-1.34, -0.05, -0.36], [-0.14, -1.98, 1.48], [-0.34, 1.61, -3.25]]}]}, "structure": {"cell": {"a": 9.344, "b": 10.924, "c": 11.472, "alpha": 104.42, "beta": 109.26, "gamma": 108.98}, "sites": [["Gd", "2i", 0.2142, 0.5561, 0.5894], ["Gd", "2i", 0.2355, 0.7239, 0.1754], ["Gd", "2i", 0.3358, 0.1598, 0.7981], ["Mo", "2i", 0.0664, 0.3687, 0.2023], ["Mo", "2i", 0.0859, 0.8115, 0.4473], ["Mo", "2i", 0.0885, 0.032, 0.1818], ["Mo", "2i", 0.2666, 0.4823, 0.9188], ["Mo", "2i", 0.4153, 0.2771, 0.5187], ["Mo", "2i", 0.4765, 0.0654, 0.1337], ["O", "1a", 0, 0, 0], ["O", "2i", 0.0301, 0.4349, 0.3419], ["O", "2i", 0.0339, 0.6594, 0.4881], ["O", "2i", 0.0529, 0.4204, 0.8865], ["O", "2i", 0.0954, 0.0049, 0.8013], ["O", "2i", 0.1034, 0.1993, 0.666], ["O", "2i", 0.1085, 0.8783, 0.1671], ["O", "2i", 0.1199, 0.7132, 0.9491], ["O", "2i", 0.1485, 0.2452, 0.2251], ["O", "2i", 0.1892, 0.9655, 0.5939], ["O", "2i", 0.2197, 0.51, 0.1984], ["O", "2i", 0.2271, 0.8078, 0.3774], ["O", "2i", 0.2453, 0.1178, 0.3807], ["O", "2i", 0.2896, 0.5169, 0.7825], ["O", "2i", 0.3259, 0.1103, 0.1653], ["O", "2i", 0.3344, 0.3545, 0.9448], ["O", "2i", 0.3324, 0.786, 0.7524], ["O", "2i", 0.3409, 0.4035, 0.5474], ["O", "2i", 0.3836, 0.6447, 0.0655], ["O", "2i", 0.4156, 0.0596, 0.9602], ["O", "2i", 0.4159, 0.6649, 0.5213], ["O", "2i", 0.4535, 0.9268, 0.198], ["O", "2i", 0.4739, 0.2353, 0.6619]], "relaxed_in": "r²SCAN", "starting_structure": "a measured one from the Crystallography Open Database"}, "ground_state": {"method": "r²SCAN", "program": "dft", "energy_above_hull_meV_per_atom": 0, "magnetic_order": "antiferromagnetic", "kind_of_order_is_decided_in_this_method": false}, "notes_on_the_results": {"notes": ["The remaining notes are on the crystal's structure and ground state.", "The magnetic order is undecided, since the lowest states are too close to rank with confidence."]}, "run_times": {"this_property": ["HSE06 single point (63 atoms, 8 k-points, spin-polarised): 5.0 min on 16 vCPUs (AMD EPYC).", "HSE06 DFPT permittivity and Born charges with their ground state (63 atoms, 8 k-points, spin-polarised): 4.6 h on 32 vCPUs (AMD EPYC).", "Together these used 149 vCPU-hours."]}}